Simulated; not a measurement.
{"formula": "Ba4ZnNb3O12", "space_group": "Im-3m", "property": "magnetic ordering temperature, exchange couplings and magnons", "method": {"name": "r²SCAN linear response, with a classical Monte Carlo", "program": "The DFT code and UppASD 6.0.2"}, "notes": ["These values belong to the calculated collinear order, which may well not be the real one, and another order would have others.", "The spins are turned slightly, with all the electrons free to relax, and the energy is mapped on E = −Σ J e·e over pairs of unit vectors, so a positive J favours parallel spins.", "The Curie–Weiss temperature is much rougher than an ordering temperature, and can have the wrong sign where couplings compete.", "A coupling's neighbours are the number of such pairs that an atom of its first site has, on average.", "The remaining notes are on the crystal's structure and ground state.", "Without a U, r²SCAN can turn an insulating oxide or halide with moments into a metal.", "r²SCAN can give a metal moments that are too large, or that the real one lacks, and can choose the wrong order."], "caution": "Some of these results are doubtful; see the notes after them.", "values": {"curie_temperature_K": 77, "mean_field_temperature_K": 143, "curie_weiss_temperature_K": 143, "model_keeps_the_order": true, "magnon_bandwidth_meV": 441, "mean_spins_with_what_they_induce_μB": {"Nb": 0.32}, "chief_couplings": [{"pair": "Nb–Nb", "distance_Å": 4.1, "neighbours": 4, "J_meV": 9.6}, {"pair": "Nb–Nb", "distance_Å": 5.8, "neighbours": 8, "J_meV": -0.49}, {"pair": "Nb–Nb", "distance_Å": 7.1, "neighbours": 8, "J_meV": -0.16}, {"pair": "Nb–Nb", "distance_Å": 8.2, "neighbours": 4, "J_meV": 2.4}, {"pair": "Nb–Nb", "distance_Å": 8.2, "neighbours": 2, "J_meV": 0.1}, {"pair": "Nb–Nb", "distance_Å": 11.6, "neighbours": 4, "J_meV": -0.6}, {"pair": "Nb–Nb", "distance_Å": 11.6, "neighbours": 8, "J_meV": 0.0}]}, "structure": {"cell": {"a": 8.199}, "sites": [["Ba", "8c", 0.25, 0.25, 0.25], ["Zn", "2a", 0, 0, 0], ["Nb", "6b", 0, 0.5, 0.5], ["O", "12d", 0.25, 0, 0.5], ["O", "12e", 0.2614, 0, 0]], "relaxed_in": "r²SCAN", "starting_structure": "a calculated one from the Alexandria database"}, "ground_state": {"method": "r²SCAN", "program": "dft", "energy_above_hull_meV_per_atom": 43, "magnetic_order": "ferromagnetic"}, "notes_on_the_results": {"notes": ["No d or f shell in it has a moment of over 0.25 μB, so the model takes the atoms with the largest moments for its spins. Such moments needn't act as rigid spins, so its temperatures may be far off.", "An oxide or a halide without a gap is often a false metal, whose couplings can be far from the real crystal's.", "In this calculation it is a metal.", "All of one atom's couplings add up to: Nb +37.0 meV. The model fades them out between 12 and 24 Å, and each sum is of the faded ones, though the chief couplings are given whole.", "In the model this order is stable against every small turn, so no spiral, canting or other order lies lower.", "Moments this small change their size as they turn, which the model leaves out, so the temperatures may be wrong by a factor of two or more.", "The magnons are from linear spin-wave theory without anisotropy, and the stiffness D of ħω = Dq² is 217 meV Å². That is an exchange stiffness A of 0.30 pJ/m. But the long waves depend too much on distant couplings for that to be given as a value. The higher magnons would be broadened by the electrons' spin flips. The model holds these small moments at a fixed size, so its magnons may be far off.", "The response is on a k-mesh of 343 points, with a smearing of 0.1 eV.", "A metal's distant couplings converge slowly. In our test on 142 metals of up to 16 atoms, by the force theorem, a k-mesh 1.5 times as fine, with the couplings faded out by 36 Å, changed the mean-field temperature by a median 1%. It changed those stiffnesses and magnon speeds that we would give as values by a median 3%, and one in ten by over 14%, and it reversed the order's stability against small turns in 9 of the metals.", "The remaining notes are on the crystal's structure and ground state.", "The ground state's Fermi level lies about 0.4 eV above a gap of about 2.4 eV, with 1 electron between them for every 20 atoms. A functional without exact exchange, or a high symmetry, can spread out a carrier that the real crystal traps."]}, "run_times": {"this_property": ["r²SCAN single point (20 atoms, 4×4×4 k-mesh, spin-polarised, light settings): 18 s on 4 vCPUs (Intel Xeon).", "r²SCAN single point with exchange couplings (20 atoms, 7×7×7 k-mesh, spin-polarised): 3.9 min on 8 vCPUs (Intel Xeon).", "UppASD, classical Heisenberg Monte Carlo temperature scan with the model's ground state and spin waves (3 spins and 936 couplings per cell, supercells of some thousands of spins): 3.8 min on 2 vCPUs (AMD EPYC).", "Together these used 40 vCPU-minutes."]}}